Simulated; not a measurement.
{"formula": "Mg2MnRuAs2", "space_group": "Ibam", "property": "altermagnetism and spin splitting", "method": {"name": "r²SCAN", "program": "dft", "known_error": "Its classing of a given order agreed with a second analysis for all 137 antiferromagnets in our tests, so it is as sure as the calculated order and structure."}, "notes": ["The remaining notes are on the crystal's structure and ground state.", "r²SCAN can give a metal moments that are too large, or that the real one lacks, and can choose the wrong order."], "values": {"is_altermagnet": false, "largest_spin_moment_within_a_sphere_μB": 3.52}, "structure": {"cell": {"a": 5.553, "b": 12.536, "c": 5.856}, "sites": [["Mg", "8j", 0.237, 0.3386, 0], ["Mn", "4a", 0, 0, 0.25], ["Ru", "4b", 0.5, 0, 0.25], ["As", "8j", 0.2467, 0.1245, 0]], "relaxed_in": "r²SCAN", "starting_structure": "a calculated one from the Alexandria database"}, "ground_state": {"method": "r²SCAN", "program": "dft", "energy_above_hull_meV_per_atom": 109, "magnetic_order": "antiferromagnetic"}, "notes_on_the_results": {"notes": ["In the calculated order, spins are opposed in all of the Mn–Mn pairs at 2.93 Å. The real crystal's pattern can be another.", "It isn't an altermagnet, since a translation takes one spin's atoms to the other's, which makes the two spins' bands the same at every k-point. None of the orders that were searched is one."]}}